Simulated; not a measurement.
{"formula": "Zn2V2O7", "space_group": "C2/c", "property": "point defect", "of": {"defect": "Pm on Zn's site"}, "method": {"name": "HSE06 supercell at one k-point, with the atoms held where r²SCAN left them after a search in PBEsol, and corrected for its size, with the 4f electrons of Pm held in the core, as many as Pm³⁺ has", "program": "VASP 6.6.1, with our DFT code for the band gap and the permittivities, and pydefect 0.10.1 for the correction", "known_error": "This sort of defect wasn't checked systematically, but donors' levels deeper than 0.1 eV were 0.3 eV from measured ones on average, and anion vacancies' 0.5 eV; any level at which the 4f shell of Pm gains or loses an electron is missing, and so is any charge that needs one."}, "notes": ["Charges from +1 to −1 were calculated, in a supercell of 88 atoms whose images lie 10.1 Å apart. There, at one mean-value k-point, away from Γ, VASP relaxed eight defect structures with PBEsol, and then, with r²SCAN, the best at each charge that the defect held. A relaxation stops, often at its first step in the second functional, once it is predicted to gain under 4 meV more in the first or 8 meV in the second, and that gain is counted. One that runs out of steps may have up to 50 meV left. The size correction (after Kumagai and Oba) uses a static permittivity of 8.7 to 10.6 by axis.", "Only the nearest neighbours are listed, so longer bonds may be left out.", "In such a compound of V, HSE06's gap may be too wide as well as too narrow, and the levels' depths err with it.", "The remaining notes are on the crystal's structure and ground state.", "In our tests on thirteen oxides of pentavalent V, the gap in r²SCAN was from 13% narrower than the measured one to 30% wider, and more often wider."], "caution": "Some of these results are doubtful; see the notes after them.", "values": {"host_band_gap_eV": 4.04, "stable_charges": [1, 0], "further_charges_may_be_stable": true, "transition_levels": [{"charges": "+1/0", "above_valence_band_eV": 2.87, "below_conduction_band_eV": 1.17}]}, "structure": {"cell": {"a": 7.47, "b": 8.262, "c": 10.1, "beta": 111.62}, "sites": [["Zn", "8f", 0.1773, 0.0744, 0.4791], ["V", "8f", 0.2436, 0.255, 0.7936], ["O", "4e", 0, 0.6879, 0.25], ["O", "8f", 0.1108, 0.096, 0.105], ["O", "8f", 0.2156, 0.2703, 0.3618], ["O", "8f", 0.2169, 0.4163, 0.1143]], "relaxed_in": "r²SCAN", "starting_structure": "a calculated one from the Materials Project"}, "ground_state": {"method": "r²SCAN", "program": "our DFT code", "energy_above_hull_meV_per_atom": 0, "magnetic_order": "none"}, "notes_on_the_results": {"notes": ["VASP then ran HSE06 on two of the defect's structures and on the perfect cell, with the atoms held. Those are the states that were stable in r²SCAN or might become so, and the hybrid hasn't tested any other charge. The valence-band top is the perfect cell's highest level, moved by r²SCAN's step from its k-point to the true top, and the gap of 4.0 eV is HSE06's by our DFT code.", "As the Fermi level rises through the gap, the defect's charge goes from +1 to 0. (+1/0) lies 2.87 eV above the valence-band top and 1.17 eV below the conduction-band bottom. No negative state was found to be stable in the gap (but no starting structure put a second electron into the first one's distortion).", "Counting from the valence-band top, the study from r²SCAN's energies, in the same gap, has (+1/0) at 2.99 eV. That study's energy at a charge of 0 isn't plain r²SCAN's, whose self-interaction tends to spread a carrier. The trapped electron's energy is taken from its orbital, as calculated in the same structure without that carrier.", "At a charge of +1, it has 7 O at 2.21 to 2.59 Å, where Zn had 5 O at 1.94 to 2.09 Å, and lies 0.8 Å off the site. At a charge of 0, with one unpaired electron and 84% of the atoms' spin on one V, it has 7 O at 2.20 to 2.68 Å, where Zn had 5 O at 1.94 to 2.09 Å, and lies 0.9 Å off the site.", "At a charge of 0, HSE06 leaves a force of 1.1 eV/Å, net of any in the perfect cell, on an atom, so that state might gain up to some tenths of an eV by relaxing. With self-interaction taken out, the study in r²SCAN traps an electron 1.04 eV from the conduction-band bottom, at a charge of 0. Methods can differ by half an eV or more on such a carrier, even on one structure.", "The 4f electrons of Pm are held in the core, so any band edge, level or trapping that they would bring is left out. At a charge of −1 the extra electrons spread widely from each of the search's usual starting structures that settled in PBEsol, whose conduction band lies too low. So four distorted starting structures were relaxed again at a k-point where that band lies 0.11 eV higher. None gave a settled structure with those electrons localised in the gap. A DX centre isn't ruled out."]}, "run_times": {"this_property": ["Our DFT code, r²SCAN single point (22 atoms, 30 k-points): 11 s on 4 vCPUs (AMD EPYC).", "Our DFT code, HSE06 single point with band energies (22 atoms, 30 k-points, bands at 2 k-points): 1.9 min on 16 vCPUs (AMD EPYC).", "Our DFT code, r²SCAN single point with band energies (22 atoms, 75 k-points, bands at 4 k-points): 13 s on 4 vCPUs (AMD EPYC).", "Our DFT code, r²SCAN DFPT Γ-point phonons, permittivity and Born charges with their ground state (22 atoms, 48 k-points, further k-points of its own for the field's response): 45 s on 16 vCPUs (AMD EPYC).", "pydefect, finite-size charge corrections, 14 runs: 2 to 3 s each on 4 vCPUs, summing to 33 s.", "Its runs, timed or not, include those on the perfect crystal, and the semilocal search for the defect's structures."]}}